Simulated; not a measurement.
{"material": "amorphous SiO₂/largely crystalline HfO₂ with an oxide layer of 75% Sr and 25% Mo", "family": "dipole layers between amorphous silica and largely crystalline hafnia", "design": {"dopant": "Sr", "codopant": "Mo", "share": 25}, "added_cations_1e14_per_cm2": {"Mo": 1.81, "Sr": 5.44}, "method": "Learned potentials made this structure. NEP89 quenched the two films, and PET-MAD relaxed them, and then, with every mass set to 25 u, melted the middle of the stack at 5000 K, held it at 3200 K for 4.5 ps, cooled it to 1400 K in 9 ps and then to 100 K, and relaxed it. r²SCAN at 500 eV (PAW, Γ point, dipole correction) then relaxed it for up to 12 steps, towards 0.12 eV/Å. Atoms tagged 0 stayed where the potentials put them, and those tagged 2 moved as one body. The undoped stacks' and crystalline oxides' values were calculated beforehand in the DFT code, with the same PAW files. A threshold shift is the vacuum step of a blank, which is the same stack with a layer of HfO₂, less this stack's.", "check_against_measurements": "This method missed its check: for six elements, differences between mean shifts were 0.32 V off, where 0.25 was allowed and predicting no change gives 0.44. That supports a large change's direction, and not its size. The other quantities are unchecked. No measured shift was compared for Mo. Measured with Sr alone, in other stacks: the most negative of five caps of unknown dose (Kirsch et al., Applied Physics Letters, 2008), whose shifts were 0.25 to 0.6 V in size (Sivasubramani et al., VLSI Symposium 2007).", "limits": "There is no silicon channel, gate metal or fixed charge, and the layer was put at the interface by hand. The potentials have no explicit long-range electrostatics. PET-MAD's energies favour large dipoles more than r²SCAN's do, so it probably exaggerates differences between layers. The slab's free faces can set its gap. The melt's height is fixed by an assumed volume for each oxide, which the added thickness mostly repeats.", "note": "This is one small glass. Its step scatters from glass to glass by 0.6 to 1.2 V, depending on the layer, so only the mean of many is a prediction. A state's shares are as the DFT code divides it among the atoms, and another division would give other shares.", "zero_of_the_shifts": "The blank only adds HfO₂ to HfO₂, which should shift nothing, yet its vacuum step lies 0.26 ± 0.05 V from that of the stack with no layer, for an unknown cause. So the zero of these shifts is unsure by about that much, and those from the blank were mostly more negative than the measured ones.", "threshold_shift_of_all_cells_V": {"mean": -0.851, "standard_error": 0.081, "cells": 127, "mean_from_the_stack_with_no_layer": -0.588}, "r2SCAN": {"vacuum_step_hafnia_less_silica_eV": -2.18, "slab_gap_eV": 1.899, "highest_filled_state_shares": {"Si": 0.04, "O": 0.94, "Hf": 0.0, "Sr": 0.02, "Mo": 0.0}, "lowest_empty_state_shares": {"Si": 0.01, "O": 0.38, "Hf": 0.03, "Sr": 0.01, "Mo": 0.58}, "threshold_shift_V": 0.672, "largest_force_left_eV_per_angstrom": 0.109, "dopants": {"Mo": {"effective_coordination_number": 4.35, "oxygen_bond_angstrom": 1.815, "share_of_its_oxygens_on_Si": 0.2, "share_of_its_oxygens_on_Hf": 0.4}, "Sr": {"effective_coordination_number": 4.87, "oxygen_bond_angstrom": 2.514, "share_of_its_oxygens_on_Si": 0.52, "share_of_its_oxygens_on_Hf": 0.39}}, "Si_O_Si_bridges": 43, "oxygens_on_one_Si": 10, "O_O_bonds": 0}, "structure_from_the_learned_potentials": {"cell_angstrom": [10.5, 10.5, 30.0], "elements": "Si O O O O O O Si O Si O O Si O Si Si O O O O O O O Si O Si Si Si O Si O O Si O Si O O O Si Si O O O O O O Si Si O O O O O O Si Si O O O O O Si Si O O O O Si O Si O Si O Hf Hf O Hf Hf Hf O O Hf Hf O O Hf Hf O Hf O O O O O O O Hf O Hf Hf O O O Hf O O O O O O Hf O O Hf O O O Hf O O O Hf O O O Hf O Hf O O O O O O O Hf Hf O Hf Hf O O O O O Sr Mo O Sr Sr O O Mo O O O Sr O O O Sr O O Sr", "tags": "00010101010100010110011010101001110000010110100111100011001011001011111012222121222122121121212221111221221122111111122222211221112121211221211111111111111111111111", "positions_angstrom": [[4.192, 7.309, 6.552], [10.113, 2.678, 7.228], [5.676, 0.878, 5.43], [5.925, 4.055, 11.936], [7.445, 2.252, 6.935], [4.212, 7.597, 12.716], [2.158, 2.069, 6.706], [5.744, 7.764, 13.252], [2.629, 6.923, 6.324], [2.252, 4.15, 12.128], [1.363, 6.406, 8.652], [2.25, 7.756, 10.805], [7.486, 5.762, 8.886], [6.693, 7.176, 8.773], [5.198, 10.013, 6.249], [8.458, 0.287, 10.095], [8.448, 8.192, 6.685], [10.373, 6.965, 14.156], [2.443, 6.89, 14.961], [10.499, 6.681, 6.284], [5.989, 3.708, 5.562], [4.051, 2.741, 10.5], [2.944, 9.804, 12.276], [3.377, 1.341, 7.502], [9.677, 0.007, 11.068], [1.363, 6.176, 7.024], [2.165, 10.181, 13.723], [5.959, 2.256, 6.312], [6.204, 9.401, 13.078], [1.162, 3.162, 7.388], [6.44, 9.789, 7.27], [7.592, 5.261, 10.399], [1.46, 6.382, 10.282], [0.932, 5.064, 15.763], [8.837, 1.728, 7.532], [5.156, 6.067, 6.192], [8.263, 9.516, 9.088], [6.666, 4.734, 7.932], [5.213, 7.354, 9.39], [1.127, 6.056, 14.439], [4.788, 8.552, 5.646], [5.322, 1.484, 12.527], [5.072, 5.989, 10.292], [4.737, 2.256, 7.412], [7.072, 0.384, 10.959], [1.644, 3.34, 8.943], [6.424, 5.077, 6.338], [6.614, 0.447, 12.515], [7.806, 1.032, 13.427], [3.605, 3.615, 12.884], [2.423, 5.174, 10.901], [8.926, 6.031, 8.203], [8.643, 1.626, 9.14], [3.774, 10.405, 6.918], [4.778, 2.904, 11.971], [6.266, 5.496, 11.31], [4.245, 7.67, 8.149], [7.83, 5.786, 5.837], [4.757, 8.573, 10.419], [1.404, 4.589, 6.701], [3.938, 8.086, 16.953], [2.651, 8.193, 15.965], [8.938, 6.659, 6.692], [8.978, 0.225, 6.92], [2.103, 1.256, 14.002], [2.813, 1.052, 8.999], [0.033, 6.345, 10.915], [2.537, 2.414, 9.959], [1.66, 2.734, 11.386], [3.52, 8.468, 11.522], [6.644, 6.738, 12.302], [8.029, 9.513, 7.478], [0.791, 9.4, 20.854], [9.494, 1.402, 24.144], [4.246, 9.235, 23.043], [0.748, 7.796, 24.567], [5.995, 1.4, 24.144], [0.757, 2.893, 19.315], [9.494, 6.651, 24.143], [4.231, 9.437, 20.875], [2.496, 8.118, 22.75], [7.744, 9.238, 23.046], [2.496, 6.648, 24.14], [4.295, 4.275, 20.839], [0.742, 5.355, 24.509], [0.745, 3.984, 23.041], [9.494, 5.635, 20.537], [7.74, 5.358, 24.516], [2.488, 0.36, 20.397], [7.706, 0.434, 15.957], [7.746, 2.55, 24.57], [1.272, 8.479, 16.801], [5.996, 2.87, 22.754], [0.616, 9.679, 13.664], [7.746, 7.799, 24.57], [4.244, 7.796, 24.569], [7.744, 3.988, 23.044], [2.41, 4.205, 19.058], [7.523, 8.365, 18.872], [5.785, 0.265, 20.454], [7.699, 9.806, 20.773], [2.495, 2.868, 22.749], [4.243, 2.547, 24.568], [4.176, 8.13, 19.079], [7.74, 0.108, 24.518], [9.483, 0.148, 22.559], [7.757, 2.954, 17.051], [8.635, 5.22, 16.211], [0.748, 2.546, 24.568], [2.491, 0.144, 22.558], [2.507, 5.63, 20.441], [9.566, 9.196, 18.912], [4.242, 6.777, 20.674], [4.168, 3.02, 19.017], [5.822, 9.576, 18.781], [2.542, 6.906, 18.851], [9.208, 1.772, 19.399], [0.746, 9.234, 23.042], [9.494, 8.122, 22.755], [5.99, 0.147, 22.558], [0.742, 0.105, 24.511], [4.245, 3.985, 23.041], [2.492, 5.394, 22.557], [6.228, 1.809, 19.29], [4.151, 1.494, 20.574], [5.995, 6.648, 24.143], [5.989, 5.397, 22.557], [5.97, 5.658, 20.383], [9.436, 4.424, 18.905], [2.525, 9.482, 18.941], [4.246, 0.105, 24.514], [7.922, 6.834, 20.273], [5.996, 8.121, 22.755], [0.767, 1.409, 20.722], [9.483, 5.398, 22.558], [7.686, 3.094, 19.02], [9.633, 0.1, 20.436], [9.495, 2.872, 22.755], [2.495, 1.398, 24.141], [0.936, 8.192, 18.908], [4.245, 5.354, 24.513], [0.631, 6.768, 20.451], [7.736, 4.229, 20.886], [0.673, 4.217, 20.932], [6.008, 4.38, 18.837], [2.334, 2.813, 15.784], [7.854, 2.116, 15.349], [4.296, 3.215, 17.09], [9.638, 8.815, 15.68], [10.321, 1.475, 12.811], [7.727, 8.228, 17.012], [6.523, 3.088, 14.736], [10.094, 4.989, 17.054], [1.424, 4.839, 13.342], [10.331, 6.568, 17.863], [3.021, 9.454, 14.962], [5.789, 9.403, 16.009], [0.329, 3.246, 17.32], [5.922, 7.338, 14.765], [9.474, 2.582, 14.844], [5.961, 5.039, 16.278], [5.902, 7.016, 18.799], [2.38, 1.743, 18.78], [9.924, 8.209, 12.02]]}, "structure_after_r2SCAN": {"cell_angstrom": [10.5, 10.5, 30.0], "elements": "Si O O O O O O Si O Si O O Si O Si Si O O O O O O O Si O Si Si Si O Si O O Si O Si O O O Si Si O O O O O O Si Si O O O O O O Si Si O O O O O Si Si O O O O Si O Si O Si O Hf Hf O Hf Hf Hf O O Hf Hf O O Hf Hf O Hf O O O O O O O Hf O Hf Hf O O O Hf O O O O O O Hf O O Hf O O O Hf O O O Hf O O O Hf O Hf O O O O O O O Hf Hf O Hf Hf O O O O O Sr Mo O Sr Sr O O Mo O O O Sr O O O Sr O O Sr", "tags": "00010101010100010110011010101001110000010110100111100011001011001011111012222121222122121121212221111221221122111111122222211221112121211221211111111111111111111111", "positions_angstrom": [[4.192, 7.309, 6.552], [10.113, 2.678, 7.228], [5.676, 0.878, 5.43], [5.875, 4.051, 11.95], [7.445, 2.252, 6.935], [4.15, 7.513, 12.679], [2.158, 2.069, 6.706], [5.686, 7.72, 13.182], [2.629, 6.923, 6.324], [2.171, 4.074, 12.1], [1.363, 6.406, 8.652], [2.206, 7.717, 10.782], [7.486, 5.762, 8.886], [6.693, 7.176, 8.773], [5.198, 10.013, 6.249], [8.411, 0.293, 10.082], [8.448, 8.192, 6.685], [10.148, 6.807, 14.061], [2.24, 6.698, 14.819], [10.499, 6.681, 6.284], [5.989, 3.708, 5.562], [4.028, 2.783, 10.472], [2.875, 9.723, 12.281], [3.377, 1.341, 7.502], [9.593, -0.002, 11.091], [1.363, 6.176, 7.024], [2.033, 10.049, 13.693], [5.959, 2.256, 6.312], [6.105, 9.363, 12.993], [1.162, 3.162, 7.388], [6.44, 9.789, 7.27], [7.572, 5.219, 10.388], [1.418, 6.347, 10.276], [0.687, 4.914, 15.686], [8.837, 1.728, 7.532], [5.156, 6.067, 6.192], [8.263, 9.516, 9.088], [6.666, 4.734, 7.932], [5.213, 7.354, 9.39], [0.893, 5.889, 14.346], [4.788, 8.552, 5.646], [5.231, 1.45, 12.459], [5.051, 5.964, 10.256], [4.737, 2.256, 7.412], [6.981, 0.369, 10.875], [1.644, 3.34, 8.943], [6.424, 5.077, 6.338], [6.503, 0.396, 12.421], [7.706, 0.974, 13.321], [3.533, 3.581, 12.873], [2.37, 5.143, 10.922], [8.926, 6.031, 8.203], [8.643, 1.626, 9.14], [3.774, 10.405, 6.918], [4.724, 2.902, 11.956], [6.235, 5.468, 11.277], [4.245, 7.67, 8.149], [7.83, 5.786, 5.837], [4.729, 8.554, 10.428], [1.404, 4.589, 6.701], [3.722, 7.787, 16.848], [2.438, 7.964, 15.867], [8.938, 6.659, 6.692], [8.978, 0.225, 6.92], [1.996, 1.123, 13.981], [2.813, 1.052, 8.999], [-0.01, 6.294, 10.901], [2.53, 2.4, 9.938], [1.639, 2.652, 11.351], [3.47, 8.413, 11.505], [6.622, 6.741, 12.228], [8.029, 9.513, 7.478], [0.564, 9.068, 20.74], [9.262, 1.052, 24.019], [4.014, 8.886, 22.918], [0.515, 7.447, 24.442], [5.762, 1.05, 24.02], [0.526, 2.561, 19.192], [9.262, 6.302, 24.018], [4.011, 9.094, 20.758], [2.264, 7.769, 22.626], [7.511, 8.888, 22.921], [2.263, 6.298, 24.015], [4.072, 3.929, 20.724], [0.509, 5.006, 24.385], [0.513, 3.635, 22.916], [9.27, 5.304, 20.419], [7.508, 5.008, 24.392], [2.256, 0.027, 20.275], [7.56, 0.202, 15.792], [7.514, 2.201, 24.445], [1.044, 8.185, 16.701], [5.763, 2.521, 22.63], [0.485, 9.564, 13.606], [7.514, 7.45, 24.446], [4.012, 7.447, 24.444], [7.511, 3.638, 22.919], [2.188, 3.881, 18.935], [7.297, 8.052, 18.775], [5.558, -0.071, 20.33], [7.468, 9.468, 20.651], [2.263, 2.518, 22.624], [4.011, 2.198, 24.444], [3.945, 7.793, 18.959], [7.508, -0.241, 24.394], [9.251, -0.201, 22.434], [7.574, 2.666, 16.956], [8.391, 4.99, 16.092], [0.515, 2.197, 24.443], [2.258, -0.206, 22.433], [2.271, 5.297, 20.315], [9.348, 8.893, 18.798], [4.012, 6.427, 20.545], [3.958, 2.69, 18.927], [5.589, 9.263, 18.654], [2.306, 6.579, 18.734], [8.989, 1.452, 19.286], [0.513, 8.885, 22.917], [9.261, 7.773, 22.63], [5.758, -0.202, 22.434], [0.509, -0.244, 24.387], [4.012, 3.636, 22.917], [2.259, 5.044, 22.432], [6.013, 1.483, 19.195], [3.925, 1.147, 20.458], [5.763, 6.299, 24.018], [5.757, 5.047, 22.432], [5.758, 5.332, 20.269], [9.189, 4.111, 18.791], [2.303, 9.152, 18.827], [4.013, -0.244, 24.389], [7.699, 6.499, 20.164], [5.764, 7.772, 22.63], [0.539, 1.073, 20.603], [9.25, 5.048, 22.433], [7.465, 2.772, 18.903], [9.407, -0.223, 20.312], [9.262, 2.523, 22.63], [2.263, 1.049, 24.017], [0.704, 7.868, 18.798], [4.012, 5.005, 24.388], [0.407, 6.434, 20.35], [7.512, 3.895, 20.78], [0.44, 3.874, 20.807], [5.8, 4.068, 18.732], [2.131, 2.694, 15.722], [7.704, 1.9, 15.211], [4.097, 2.94, 17.016], [9.397, 8.658, 15.584], [10.274, 1.461, 12.781], [7.516, 7.978, 16.928], [6.345, 2.881, 14.68], [9.84, 4.709, 16.945], [1.233, 4.65, 13.29], [10.059, 6.268, 17.804], [2.832, 9.273, 14.941], [5.575, 9.234, 15.985], [0.117, 2.985, 17.207], [5.864, 7.272, 14.684], [9.332, 2.446, 14.807], [5.795, 4.814, 16.208], [5.686, 6.697, 18.686], [2.153, 1.419, 18.672], [9.769, 8.153, 11.947]]}, "run_times": ["melt and quench of 2 cells with the learned potential PET-MAD, 64 runs (164 atoms): 2,013 to 4,847 s each on 4 vCPUs (AMD EPYC, Intel Xeon).", "r²SCAN relaxation, 128 runs (164 atoms): 104 to 1,006 s each on 16 vCPUs (AMD EPYC, Intel Xeon).", "HSE06 single point, 4 runs (164 atoms): 482 to 941 s each on 16 vCPUs (AMD EPYC, Intel Xeon)."]}